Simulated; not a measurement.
{"formula": "Y2Au3Ga2", "space_group": "C2/m", "property": "Bader charges", "method": {"name": "r²SCAN, with Bader's analysis of the density", "program": "our DFT code", "known_error": "In our tests on over 100 crystals, our DFT code's and VASP's mean charges of an element differed by 0.01 e in the median, and by about 0.3 e at most, in perchlorates, where our DFT code's match a calculation with all the electrons."}, "notes": ["Sites are numbered by element in the order of the structure's list, and are given only where an element's atoms differ by 0.05 e or more.", "A Bader charge is not an oxidation state: in a salt it's usually smaller, and in an alloy it also counts how the atoms share the space.", "Our own script averages the atoms' charges, and gives any maximum of the density on a bond between two like atoms of a non-metal or metalloid to those atoms.", "Electrons between the atoms, as in an electride, count as an atom's unless the density has a maximum there.", "The values leave out spin–orbit coupling."], "structure": {"cell": {"a": 10.531, "b": 4.08, "c": 7.175, "beta": 114.74}, "sites": [["Y", "4i", 0.3653, 0, 0.2321], ["Au", "2a", 0, 0, 0], ["Au", "4i", 0.1157, 0, 0.437], ["Ga", "4i", 0.3465, 0, 0.7922]], "relaxed_in": "r²SCAN", "starting_structure": "a calculated one from the Alexandria database"}, "values": {"mean_charges_e": {"Y": 1.71, "Au": -1.03, "Ga": -0.17}, "charges_of_unlike_sites_e": {"Au1": -1.11, "Au2": -0.99}, "mean_basin_volumes_Å3": {"Y": 15.8, "Au": 24.3, "Ga": 17.8}}, "ground_state": {"method": "r²SCAN", "program": "our DFT code", "energy_above_hull_meV_per_atom": 70, "magnetic_order": "none"}, "run_times": {"this_property": ["Our DFT code, r²SCAN single point with Bader charges (7 atoms, 672 k-points): 12 s on 16 vCPUs (AMD EPYC)."]}}